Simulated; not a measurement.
{"formula": "Pd5In2Ga", "space_group": "Pbam", "property": "relaxed structure and formation energy", "method": {"name": "r²SCAN", "program": "dft", "known_error": "On alloys and other crystals with few anions or none in our tests, it missed measured formation enthalpies by 0.05 eV per atom and volumes by 1.5% on average. Its competing phases and elements may have used any of our builds. Put on one zero, their energies agreed within 0.13 meV per atom in nine of ten, but about one magnetic run in fifty ended in another state."}, "notes": ["A learned potential took the relaxation's first steps, and DFT finished it. No distortion of lower symmetry was looked for, except any that an order of spins or orbitals brings, so the crystal may be unstable against one.", "The hull is built from a list of measured and predicted phases of these elements, in the same method. Most of those were relaxed by a learned potential and then loosely by DFT, which in a few left the potential's cell as it was.", "In our tests the cohesive energies of 22 transition metals missed by 0.4 eV per atom on average, and a compound carries its elements' errors in proportion.", "The states at the Fermi level are averaged over about 0.1 eV.", "A label such as Pd1 counts that element's sites, in the structure's order.", "The formation energy is relative to fcc Pd (ferromagnetic in r²SCAN, unlike the real metal; the moments lower that metal by about 10 meV per Pd atom), tetragonal In and α-Ga.", "Our list of phases has no other structure of this formula, so none was compared."], "values": {"formation_energy_eV_per_atom": -0.61, "energy_above_hull_meV_per_atom": 0, "cohesive_energy_eV_per_atom": 4.13, "band_gap_eV": 0.0, "states_at_fermi_level_per_eV_per_atom": 0.38, "unenhanced_sommerfeld_coefficient_mJ_per_K2_per_mol_of_atoms": 0.89, "density_g_per_cm3": 10.79, "volume_Å3_per_atom": 15.99, "magnetic_order": "none", "dimensions_of_bonding": 3, "is_polar": false, "nearest_neighbours_Å": {"Pd–Ga": 2.57, "Pd–In": 2.74}, "neighbours": {"Pd1": "4 In at 2.79 Å, 2 Ga at 2.79 Å and 6 Pd (2 at 2.93 and 4 at 2.96 Å) [cuboctahedron]", "Pd2": "1 Ga at 2.59 Å, 4 In (2 at 2.74 and 2 at 2.80 Å) and 7 Pd at 2.81 to 3.10 Å", "Pd3": "2 Ga at 2.57 Å, 4 In at 2.75 to 2.93 Å and 7 Pd at 2.92 to 3.10 Å", "In": "10 Pd at 2.74 to 2.93 Å", "Ga": "8 Pd (4 at 2.57, 2 at 2.59 and 2 at 2.79 Å) [cube]"}, "shortest_distances_of_other_pairs_Å": {"In–Ga": 3.23, "In–In": 3.61}, "lowest_mixture_of_other_formulas": [{"formula": "Pd13In9", "space_group": "P-3m1", "share_of_atoms": 0.458, "formation_energy_eV_per_atom": -0.588, "structure_is_by_analogy": true}, {"formula": "Pd2Ga", "space_group": "Pnma", "share_of_atoms": 0.375, "formation_energy_eV_per_atom": -0.645, "structure_is_from": "the Materials Project"}, {"formula": "Pd5In3", "space_group": "Pbam", "share_of_atoms": 0.167, "formation_energy_eV_per_atom": -0.579, "structure_is_from": "the Materials Project"}], "energy_above_that_mixture_meV_per_atom": -2}, "structure": {"cell": {"a": 5.584, "b": 10.923, "c": 4.194}, "sites": [["Pd", "2a", 0, 0, 0], ["Pd", "4g", 0.0703, 0.2658, 0], ["Pd", "4h", 0.1814, 0.5991, 0.5], ["In", "4h", 0.1647, 0.8545, 0.5], ["Ga", "2c", 0, 0.5, 0]], "relaxed_in": "r²SCAN", "before_relaxation": {"source": "a calculated one from the Alexandria database", "space_group": "Pbam", "cell": {"a": 5.66, "b": 11.045, "c": 4.212}, "sites": [["Pd", "2a", 0, 0, 0], ["Pd", "4g", 0.0709, 0.2644, 0], ["Pd", "4h", 0.1817, 0.5999, 0.5], ["In", "4h", 0.1657, 0.855, 0.5], ["Ga", "2c", 0, 0.5, 0]]}}, "notes_on_the_results": {"notes": ["The relaxed crystal is itself among the listed phases, one from Alexandria.", "No lower state came from starting with parallel spins."]}, "run_times": {"relaxation_and_ground_state": ["The learned potential PET-MAD, first guess at the structure, which DFT may not use (16 atoms): 10 s on 4 vCPUs (Intel Xeon).", "r²SCAN single point, 2 runs (16 atoms): 16 s (140 k-points, light settings) and 19 s (40 k-points, spin-polarised) on 4 vCPUs (AMD EPYC).", "r²SCAN single point, 3 runs (16 atoms): from 8 s (140 k-points, spin-polarised, light settings) to 17 s (378 k-points) on 16 vCPUs, summing to 38 s.", "r²SCAN relaxation (16 atoms, 168 k-points, 4 steps): 12 s on 16 vCPUs (AMD EPYC).", "r²SCAN single point with band energies (16 atoms, 180 k-points, bands at 170 k-points): 37 s on 16 vCPUs (Intel Xeon).", "Together these used 26 vCPU-minutes."]}}